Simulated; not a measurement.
{"what": "The passage of one CO₂ molecule from the gas through monolayer h-BN with a 13-atom hole (the three rings about one B) whose 9 rim atoms each carry one H.", "series": ["Gases through monolayer h-BN with a 13-atom hole (the three rings about one B) whose 9 rim atoms each carry one H (the gas changes)", "CO₂ through openings in monolayer h-BN (the opening changes)"], "method": "Plane-wave PAW DFT in VASP 6.6.1, with Gaussian smearing of 0.01 eV, and a correction of the energy for the cell's dipole. Structures, and every value that names no other method, are from r²SCAN+rVV10 on Γ alone, at its own lattice constant. Structures, paths and vibrations are on quicker settings (450 eV, coarser grids and softer datasets), and the values under energies are single points at 500 eV. At each minimum and top the next lower total moment was tried too. So was the next higher, if the free guest and the empty sheet have that much, if moments were opposed, or if the gap for turning a spin was under 1.2 eV. Where a low-lying state had two or more unpaired electrons on separate atoms, one start with those opposed was tried as well. The values of HSE06+D3(BJ), rev-vdW-DF2, RPBE+D3(0) are single points at those structures, from r²SCAN+rVV10's lowest spin state and any of another total within 0.4 eV, and not their own minima or saddles. D3 is added by the library dftd3, with no three-body term. The periodic cell is neutral, with one guest, and the sheet free-standing, with no substrate or field. Spin is collinear, with no spin–orbit coupling. Energies are static, with no zero-point or thermal terms, except where they say so.", "search": "The learned potential PET-MAD-S 1.6 proposed the structures. It relaxed the gas from 36 random places and turns within the sheet, each at a fixed height and within 4.0 Å of the defect's middle, and from ten above it. From 1 of the lowest of those in which the gas and the sheet stayed whole, it pulled the gas out to both sides, which gave 1 whole way through. r²SCAN+rVV10 followed the lowest from end to end, by our own optimiser: each image was relaxed across the path, with a spring to its proposed place, and the saddles of any highest humps were then converged with no spring. A saddle's order was tested only in the gas's own vibrations. Minima were relaxed in r²SCAN+rVV10 with every atom free and the cell fixed. No way was tried on which the gas comes out in pieces or changes atoms with the sheet, and reactions weren't searched for, so a lower route or minimum may exist.", "lab_check": "This kind missed four of its five marks against measurements, in r²SCAN+rVV10, one of them only for want of two rates. The barriers out of bilayer silica's cage for Ar, Kr and Xe are 1% under, 11% over and 22% over those that we infer from release temperatures on Ru (Zhong et al., Adv. Funct. Mater. 29, 1806583), so their rise from Ar to Xe is 57% too steep. Ten wells on graphene are 19% deeper in all than values scaled from graphite's, and neon's twice as deep. Three wells' heights are within 4%. Of twelve measured limits on rates through perfect sheets, ten are met, and for two we have no rate. We found no measured barrier for a known vacancy, boundary or hole, so those are unchecked.", "known_errors": "The search can miss a lower path or minimum. Eight random cases were searched again, harder and from another seed: seven gave the same within 2 meV, and one a top 16% higher. In cells 1.8 times as large, three cases on graphene and h-BN had tops and wells within 7%. The other functionals are at the main one's lattice constant, so part of their spread is strain. In graphene and h-BN, RPBE gains about 0.8 eV for each Å by which the sheet's bonds lengthen in all, which can be most of a low barrier, and rev-vdW-DF2 a third of that. On the chalcogenides that turns the relaxations' noise into up to 0.01 eV, or all of helium's well. ", "definitions": "Energies count from the free, relaxed gas and the empty sheet, unless they say otherwise. The path runs from above the sheet to below it. A height is that of the gas's centre of mass over the sheet's middle plane, as that lies about the opening. A well is a minimum in which the gas is whole, and none of its atoms lies within 1.2 times their covalent radii's sum of one of the sheet's. A minimum that fails that test counts as bonded, but for a noble gas's. The energy that is simply called the well's is that of the lowest before the path's first hump, or where the faces are alike, of any deeper one after its last, whose mirror image would come first. One within the opening is any between the first and last humps, and can lie outside the sheet. The contacts are the shortest, and the tightest for the atoms' covalent radii, and needn't be whole shells. An element's widening is the mean move, away from the gas and within the sheet's plane, of its atom that is nearest to the gas and any up to 0.3 Å further. A tilt is the angle of the molecule's axis from the upward normal.", "empty_sheet": {"cell": "B41N42H9", "lattice_constant_A": 2.498, "faces_are_alike": true, "widest_straight_channel_radius_to_the_nuclei_A": 2.93, "buckling_A": 0.76, "cell_moment_muB": 0, "gap_between_the_cells_levels_at_Γ_eV": {"r²SCAN+rVV10": 5.05, "HSE06+D3(BJ)": 5.57}, "about": "This is the lowest form that was found from starts near the plain cut. One whose atoms have hopped to other sites could be lower.", "largest_move_as_the_opening_relaxed_A": 0.74}, "free_gas": {"bonds_A": ["C–O 1.168", "C–O 1.168"], "moment_muB": 0}, "outcome": "In r²SCAN+rVV10 the top lies under the free gas, so it's a barrier only to a molecule that has settled in a well.", "energies": {"top_over_the_free_gas_eV": {"r²SCAN+rVV10": -0.171, "HSE06+D3(BJ)": -0.104, "rev-vdW-DF2": -0.148, "RPBE+D3(0)": -0.247}, "well_over_the_free_gas_eV": {"r²SCAN+rVV10": -0.247, "HSE06+D3(BJ)": -0.213, "rev-vdW-DF2": -0.218, "RPBE+D3(0)": -0.261}, "top_over_the_well_eV": {"r²SCAN+rVV10": 0.076, "HSE06+D3(BJ)": 0.109, "rev-vdW-DF2": 0.07, "RPBE+D3(0)": 0.014}}, "agreement": {"top_over_the_free_gas": "The 4 functionals span 0.14 eV (84% of r²SCAN+rVV10's value), and agree on the sign.", "well_over_the_free_gas": "The 4 functionals span 0.048 eV (19% of r²SCAN+rVV10's value), and agree on the sign.", "note": "At the top the sheet's bonds are 0.15 Å longer in all than when it is empty. By a fit across our cases, that alone lowers RPBE+D3(0)'s value by about 0.1 eV, as the sheet isn't at its own lattice constant, so the spread here isn't that of the fully relaxed methods."}, "the_gas's_vibrations_per_cm": {"about": "Harmonic, with the sheet held still, and negative where imaginary. Those under about 100 are within the noise.", "free": [648, 653, 1353, 2419], "at_the_top": [-48, 44, 54, 81, 641, 643, 1356, 2412], "along_the_path": -72}, "what_zero_point_energy_would_add_to_the_top_eV": 0.013, "well_before_the_top": {"height_A": 1.79, "from_the_axis_A": 1.8, "tilt_degrees": 44, "own_bonds_A": ["C–O 1.173", "C–O 1.165"], "closest_contacts_A": ["O to H 2.63", "O to H 2.63", "C to N 3.17", "C to H 2.83", "C to N 3.25", "C to B 3.39"], "bader_charge_e": -0.02, "largest_move_of_a_sheet_atom_A": 0.78, "cell_moment_muB": 0, "gap_between_the_cells_levels_at_Γ_eV": {"r²SCAN+rVV10": 4.91, "HSE06+D3(BJ)": 5.51}}, "top_of_the_path": {"height_A": 0.09, "from_the_axis_A": 0.23, "tilt_degrees": 30, "own_bonds_A": ["C–O 1.169", "C–O 1.168"], "closest_contacts_A": ["O to H 2.38", "O to H 2.39", "O to H 2.49", "O to H 2.49", "C to H 2.84", "C to H 2.87"], "bader_charge_e": -0.01, "widening_A": {"H": 0.03}, "largest_move_of_a_sheet_atom_A": 0.33, "cell_moment_muB": 0, "gap_between_the_cells_levels_at_Γ_eV": {"r²SCAN+rVV10": 4.69, "HSE06+D3(BJ)": 5.34}, "energy_of_deforming_the_sheet_alone_eV": 0.03}, "path": {"about": "In r²SCAN+rVV10 on the quicker settings, with the smearing's entropy. Here energies count from the first image, in which the gas is already near the sheet, at about -0.08 eV from the free gas. The images include the saddles that were climbed. The others are only roughly relaxed, on springs, and can lie a few per cent over those. Of two humps that mirror each other only one was climbed.", "images_height_A": [4.14, 3.61, 3.06, 2.56, 2.17, 1.76, 1.49, 1.02, 0.55, 0.09, -0.42, -1.35, -1.27, -1.74, -1.9, -2.13, -2.51, -3.06, -3.6, -4.14], "images_eV": [0.0, -0.04, -0.09, -0.12, -0.13, -0.14, -0.12, -0.1, -0.09, -0.1, -0.11, -0.11, -0.11, -0.13, -0.14, -0.14, -0.12, -0.08, -0.03, 0.01], "images_tilt_degrees": [28, 27, 29, 31, 24, 18, 12, 18, 22, 30, 27, 31, 14, 13, 20, 32, 37, 32, 31, 31], "saddles": [{"height_A": 0.09, "eV": -0.1}, {"height_A": -1.35, "eV": -0.11}]}, "structures": {"about": "Cartesian positions in Å, from r²SCAN+rVV10, of the guest and then of 30 of the sheet's atoms about its way.", "cell": [[14.99, 8.654, 0.0], [-14.99, 8.654, 0.0], [0.0, 0.0, 14.0]], "empty": ["B 3.76 -2.17 0.02", "N 3.79 -0.75 -0.03", "B 5.00 0.00 -0.08", "B -3.77 2.18 -0.01", "N -3.75 3.60 -0.10", "B -2.50 4.33 -0.18", "N -1.25 3.66 -0.31", "B 0.00 4.35 -0.30", "N 1.25 3.67 -0.37", "B 3.78 2.18 -0.23", "B 2.50 4.34 -0.27", "N 3.76 3.61 -0.23", "B -2.51 -4.33 0.29", "B 0.00 -4.37 0.26", "B 2.50 -4.33 0.11", "N 2.54 -2.91 0.09", "B -3.77 -2.17 0.31", "N -2.55 -2.91 0.39", "B -5.00 0.00 0.18", "N -3.80 -0.75 0.32", "N -4.99 1.45 0.08", "H -1.68 -2.41 0.45", "H -2.93 -0.25 0.37", "H -2.74 1.58 -0.01", "H -1.25 2.66 -0.36", "H 1.25 2.66 -0.43", "H 2.75 1.58 -0.31", "H 2.92 -0.24 -0.04", "H 1.67 -2.40 0.10", "H 0.00 -3.17 0.36"], "well_before_the_top": ["C 1.49 -1.02 1.78", "O 0.84 -0.53 0.93", "O 2.13 -1.49 2.63", "B 3.77 -2.18 -0.44", "N 3.81 -0.75 -0.49", "B 5.00 0.00 -0.30", "B -3.79 2.19 0.34", "N -3.76 3.61 0.28", "B -2.50 4.33 0.28", "N -1.25 3.66 0.34", "B 0.00 4.35 0.26", "N 1.25 3.66 0.23", "B 3.77 2.18 -0.12", "B 2.49 4.32 0.11", "N 3.75 3.60 0.01", "B -2.50 -4.32 0.01", "B 0.00 -4.36 -0.20", "B 2.51 -4.33 -0.34", "N 2.56 -2.92 -0.53", "B -3.76 -2.17 0.15", "N -2.54 -2.90 0.10", "B -5.00 0.00 0.22", "N -3.79 -0.75 0.23", "N -5.00 1.45 0.25", "H -1.67 -2.40 0.11", "H -2.92 -0.25 0.27", "H -2.76 1.59 0.46", "H -1.25 2.66 0.39", "H 1.24 2.65 0.26", "H 2.74 1.58 -0.16", "H 2.94 -0.25 -0.62", "H 1.69 -2.43 -0.67", "H 0.00 -3.16 -0.26"], "top_of_the_path": ["C -0.20 0.12 0.09", "O 0.11 0.62 -0.92", "O -0.50 -0.39 1.10", "B 3.76 -2.17 -0.03", "N 3.79 -0.75 -0.13", "B 5.00 0.00 -0.17", "B -3.77 2.17 0.02", "N -3.74 3.59 -0.13", "B -2.49 4.33 -0.27", "N -1.25 3.68 -0.51", "B 0.00 4.36 -0.48", "N 1.25 3.69 -0.60", "B 3.78 2.19 -0.37", "B 2.50 4.35 -0.42", "N 3.76 3.61 -0.37", "B -2.51 -4.34 0.43", "B 0.00 -4.37 0.36", "B 2.50 -4.33 0.14", "N 2.54 -2.91 0.07", "B -3.78 -2.18 0.50", "N -2.57 -2.93 0.63", "B -5.00 0.00 0.30", "N -3.81 -0.76 0.54", "N -4.99 1.45 0.16", "H -1.71 -2.43 0.78", "H -2.95 -0.25 0.69", "H -2.72 1.57 0.02", "H -1.26 2.68 -0.66", "H 1.25 2.69 -0.75", "H 2.75 1.59 -0.46", "H 2.92 -0.24 -0.18", "H 1.67 -2.41 0.09", "H 0.00 -3.18 0.45"]}, "run_times": ["r²SCAN+rVV10 relaxations of the perfect sheet's unit in VASP, at eight lattice constants (2 atoms): 412 s on 8 vCPUs (AMD EPYC).", "starting structures, relaxed by the learned potential PET-MAD-S 1.6, 2 runs (92 atoms): 110 to 411 s each on 4 vCPUs (AMD EPYC).", "r²SCAN+rVV10 relaxation in VASP, with any trials of other spin states, 9 runs (92 to 95 atoms): 1,047 to 10,265 s each on 16 vCPUs (AMD EPYC, Intel Xeon).", "r²SCAN+rVV10 relaxation in VASP, with any trials of other spin states (3 atoms): 222 s on 8 vCPUs (AMD EPYC).", "a search for resting places and paths, by the learned potential PET-MAD-S 1.6 (95 atoms): 509 s on 8 vCPUs (Intel Xeon).", "r²SCAN+rVV10 relaxation of one image across its path, in VASP, 20 runs (95 atoms): 338 to 1,076 s each on 16 vCPUs (AMD EPYC, Intel Xeon).", "r²SCAN+rVV10 search for a saddle in VASP, with the guest's vibrations and any trials of other spin states there, 2 runs (95 atoms): 3,163 to 4,683 s each on 16 vCPUs (AMD EPYC, Intel Xeon).", "single points in VASP, with any trials of other spin states, by r²SCAN+rVV10, rev-vdW-DF2, RPBE+D3(0), 3 runs (92 to 95 atoms): 786 to 1,099 s each on 16 vCPUs (AMD EPYC, Intel Xeon).", "single points in VASP, with any trials of other spin states, by r²SCAN+rVV10, HSE06+D3(BJ), 3 runs (92 to 95 atoms): 514 to 744 s each on 32 vCPUs (AMD EPYC, Intel Xeon).", "single points in VASP, with any trials of other spin states, by r²SCAN+rVV10 (92 atoms): 386 s on 16 vCPUs (AMD EPYC).", "the guest's vibrations by finite differences, in r²SCAN+rVV10, in VASP (3 atoms): 1,018 s on 8 vCPUs (AMD EPYC).", "single points in VASP, with any trials of other spin states, by r²SCAN+rVV10, rev-vdW-DF2, RPBE+D3(0) (3 atoms): 331 s on 8 vCPUs (AMD EPYC).", "single points in VASP, with any trials of other spin states, by r²SCAN+rVV10, HSE06+D3(BJ) (3 atoms): 260 s on 8 vCPUs (AMD EPYC).", "single points in VASP, with any trials of other spin states, by r²SCAN+rVV10 (3 atoms): 65 s on 8 vCPUs (Intel Xeon)."]}